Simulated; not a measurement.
{"formula": "NbAl5", "space_group": "P6_322", "property": "relaxed structure and formation energy", "method": {"name": "r²SCAN", "program": "dft", "known_error": "On alloys and other crystals with few anions or none in our tests, it missed measured formation enthalpies by 0.05 eV per atom and volumes by 1.5% on average. Its competing phases and elements may have used any of our builds. Put on one zero, their energies agreed within 0.13 meV per atom in nine of ten, but about one magnetic run in fifty ended in another state."}, "notes": ["A learned potential took the relaxation's first steps, and DFT finished it. No distortion of lower symmetry was looked for, except any that an order of spins or orbitals brings, so the crystal may be unstable against one.", "The hull is built from a list of measured and predicted phases of these elements, in the same method. Most of those were relaxed by a learned potential and then loosely by DFT, which in a few left the potential's cell as it was.", "In our tests the cohesive energies of 22 transition metals missed by 0.4 eV per atom on average, and a compound carries its elements' errors in proportion.", "The states at the Fermi level are averaged over about 0.1 eV.", "A label such as Al1 counts that element's sites, in the structure's order.", "The formation energy is relative to bcc Nb and fcc Al.", "Our list of phases has no other structure of this formula, so none was compared."], "values": {"formation_energy_eV_per_atom": -0.23, "energy_above_hull_meV_per_atom": 90, "cohesive_energy_eV_per_atom": 4.3, "band_gap_eV": 0.0, "states_at_fermi_level_per_eV_per_atom": 0.69, "unenhanced_sommerfeld_coefficient_mJ_per_K2_per_mol_of_atoms": 1.62, "density_g_per_cm3": 3.93, "volume_Å3_per_atom": 16.02, "magnetic_order": "none", "dimensions_of_bonding": 3, "is_polar": false, "nearest_neighbours_Å": {"Al–Al": 2.79, "Nb–Al": 2.79}, "neighbours": {"Nb": "12 Al (6 at 2.79 and 6 at 2.87 Å) [cuboctahedron]", "Al1": "9 Al (6 at 2.80 and 3 at 2.87 Å) and 3 Nb at 2.87 Å [cuboctahedron]", "Al2": "9 Al (6 at 2.79 and 3 at 2.87 Å) and 3 Nb at 2.87 Å [cuboctahedron]", "Al3": "2 Nb at 2.79 Å and 10 Al at 2.79 to 2.87 Å [anticuboctahedron]"}, "lowest_mixture_of_other_formulas": [{"formula": "NbAl3", "space_group": "I4/mmm", "share_of_atoms": 0.667, "formation_energy_eV_per_atom": -0.481, "structure_is_from": "the Materials Project"}, {"formula": "Al", "share_of_atoms": 0.333}], "energy_above_that_mixture_meV_per_atom": 90}, "structure": {"cell": {"a": 4.965, "c": 9.006}, "sites": [["Nb", "2c", "1/3", "2/3", 0.25], ["Al", "2b", 0, 0, 0.25], ["Al", "2d", "1/3", "2/3", 0.75], ["Al", "6g", 0.666, 0, 0]], "relaxed_in": "r²SCAN", "before_relaxation": {"source": "a calculated one from the Alexandria database", "space_group": "P6_322", "cell": {"a": 4.998, "c": 9.068}, "sites": [["Nb", "2c", "1/3", "2/3", 0.25], ["Al", "2b", 0, 0, 0.25], ["Al", "2d", "1/3", "2/3", 0.75], ["Al", "6g", 0.6654, 0, 0]]}}, "notes_on_the_results": {"notes": ["No lower state came from starting with parallel or opposed spins."]}, "run_times": {"relaxation_and_ground_state": ["The learned potential PET-MAD, first guess at the structure, which DFT may not use (12 atoms): 13 s on 4 vCPUs (Intel Xeon).", "r²SCAN single point, 9 runs: from 5 s (12 atoms, 196 k-points, light settings) to 41 s (12 atoms, 196 k-points, spin-polarised, light settings) on 4 vCPUs, summing to 2.9 min.", "r²SCAN single point (12 atoms, 196 k-points, spin-polarised, light settings): 6 s on 16 vCPUs (AMD EPYC).", "r²SCAN relaxation (12 atoms, 256 k-points, 5 steps): 5 s on 16 vCPUs (AMD EPYC).", "r²SCAN relaxation (12 atoms, 600 k-points, 5 steps): 14 s on 4 vCPUs (AMD EPYC 9R45).", "r²SCAN single point with band energies (12 atoms, 320 k-points, bands at 125 k-points): 44 s on 4 vCPUs (AMD EPYC 7R43).", "Together these used 19 vCPU-minutes."]}}